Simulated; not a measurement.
{"formula": "MnInGaF6", "space_group": "P312", "property": "surface energy and band edges", "of": {"face": "(2 -1 -1 4)", "termination": "F, with MnInGaF4 at 0.21 Å beneath it as cut"}, "method": {"name": "r²SCAN+U (U = 1.7 eV on Mn) on a slab, with HSE06 for the band edges that are marked so", "program": "dft", "known_error": "Magnets with a gap are untested, and on ten faces of other crystals ionisation energies were on average 0.8 eV too low in r²SCAN and 0.4 eV off in HSE06, and up to 1.7 and 1.1 too low. No slab in those tests had a U."}, "notes": ["The slab was started in the crystal's magnetic order, and no other was tried at the face.", "The moments are sizes, for each element's outermost atoms, however deep those lie. Each is within a sphere whose radius is about 0.4 of its atom's shortest bond, so a change in that bond at the face changes the value by that alone.", "The cut breaks 6.9 In–F (2.76 Å), 3.4 Ga–F (1.90 Å) and 3.4 Mn–F (2.13 Å) bonds per nm², for the two new faces together.", "With a U, the d or f electrons at a face may have several states, and no other was sought.", "The slab is bare and stoichiometric. A learned potential (PET-OMat) chose its cut and starting positions, from which r²SCAN+U relaxed it, with its middle held. A reconstruction may have been missed.", "The remaining notes are on the crystal's structure and ground state.", "In our tests on five chlorides and bromides, the gap in r²SCAN with a U was up to 1.5 eV too narrow. We have tested no fluoride, whose gap may be several eV too narrow.", "r²SCAN+U can choose the wrong magnetic order, or give one to a crystal that really has none."], "caution": "Some of these results are doubtful; see the notes after them.", "values": {"surface_energy_J_per_m2": 0.25, "ionisation_energy_eV": 6.44, "electron_affinity_eV": 2.96, "ionisation_energy_hse06_eV": 6.87, "electron_affinity_hse06_eV": 2.55, "gap_at_face_eV": 3.48, "tensile_surface_stress_averaged_over_directions_N_per_m": 0.1, "outer_atoms_move_out_from_slab_middle_A": {"F": -0.02}, "moment_within_spheres_of_topmost_atoms_μB": {"Mn": 4.09}, "their_moment_within_spheres_in_the_crystal_μB": {"Mn": 4.28}}, "structure": {"cell": {"a": 5.434, "c": 5.819}, "sites": [["Mn", "1a", 0, 0, 0], ["In", "1d", "1/3", "2/3", 0.5], ["Ga", "1e", "2/3", "1/3", 0], ["F", "6l", 0.3639, 0.0594, 0.8158]], "relaxed_in": "r²SCAN+U (U = 1.7 eV on Mn)", "starting_structure": "a calculated one from the Alexandria database", "slab": {"atoms": 117, "thickness_A": 16.7, "surface_cell": {"a": 9.41, "b": 12.33, "gamma": 90.0}}}, "ground_state": {"method": "r²SCAN+U", "program": "dft", "energy_above_hull_meV_per_atom": 32, "magnetic_order": "ferromagnetic", "kind_of_order_is_decided_in_this_method": false}, "notes_on_the_results": {"notes": ["Relaxing forms new Ga–F bonds of 1.87 Å in place of severed ones.", "It moves F atoms by up to 2.8 Å, so the values are of a face that has rearranged, and may no longer end as it was cut.", "Another cut of this face gives 0.24 J/m².", "The remaining notes are on the crystal's structure and ground state.", "The magnetic order is undecided, since the lowest states are too close to rank with confidence.", "The gap depends on the order: in r²SCAN+U and on the same k-points, another state, with opposed spins and no net moment, has a gap that is 0.21 eV wider."]}, "run_times": {"this_property": ["The learned potential PET-OMat, first guess at the structure, which DFT may not use (9 atoms): 10 s on 4 vCPUs (AMD EPYC).", "The learned potential PET-OMat, screening and relaxations of candidate slabs, 4 runs (at most 96 atoms): from 78 s (1 face) to 6.9 min (13 faces) on 16 vCPUs (AMD EPYC), summing to 14 min.", "r²SCAN+U relaxation in a fixed cell, 6 runs (spin-polarised, cell with vacuum): from 49 s (36 atoms, 6 k-points, 6 steps) to 3.5 min (117 atoms, 4 k-points, 7 steps) on 16 vCPUs (AMD EPYC), summing to 12 min.", "r²SCAN+U single point, 15 runs (spin-polarised): from 16 s (18 atoms, 60 k-points) to 7.0 min (144 atoms, 4 k-points, cell with vacuum) on 16 vCPUs (AMD EPYC), summing to 27 min.", "r²SCAN+U single point, 3 runs (spin-polarised): from 19 s (9 atoms, 84 k-points) to 43 s (18 atoms, 40 k-points) on 4 vCPUs (AMD EPYC), summing to 94 s.", "r²SCAN+U single point (144 atoms, 25 k-points, spin-polarised, cell with vacuum): 20 min on 32 vCPUs (AMD EPYC).", "r²SCAN+U single point with band energies, 3 runs (spin-polarised, cell with vacuum): from 1.7 min (54 atoms, 12 k-points, bands at 18 k-points) to 6.3 min (117 atoms, 6 k-points, bands at 12 k-points) on 16 vCPUs (AMD EPYC), summing to 13 min.", "r²SCAN+U single point with band energies (9 atoms, 4×4×4 k-mesh, bands at 1 k-point, spin-polarised): 7 s on 4 vCPUs (AMD EPYC).", "HSE06 single point with band energies (9 atoms, 4×4×4 k-mesh, bands at 2 k-points, spin-polarised): 33 s on 16 vCPUs (AMD EPYC).", "HSE06 single point, 3 runs (spin-polarised, cell with vacuum): from 2.4 min (36 atoms, 6 k-points) to 3.6 min (81 atoms, 2 k-points) on 16 vCPUs (AMD EPYC), summing to 9.4 min.", "Together these used 31 vCPU-hours.", "These runs were for 5 cuts of its faces together."]}}